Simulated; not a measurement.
{"formula": "ScFePt6", "space_group": "P4/mmm", "property": "relaxed structure and formation energy", "method": {"name": "r²SCAN", "program": "our DFT code", "known_error": "On magnetic metals in our tests, it missed measured formation enthalpies by 0.08 eV per atom and volumes by 2% on average. Its competing phases and elements may have used any of our builds. Put on one zero, their energies agreed within 0.13 meV per atom in nine of ten, but about one magnetic run in fifty ended in another state."}, "notes": ["A learned potential took the relaxation's first steps, and DFT finished it. No distortion of lower symmetry was looked for, except any that an order of spins or orbitals brings, so the crystal may be unstable against one.", "The values with spin–orbit coupling rest on a further run, with no atom moved and the spins started along c. All the others leave it out. In our tests on six compounds, our DFT code and VASP differed by 0.01 eV per atom on average in the coupling's effect on the formation energy.", "The hull is built from a list of measured and predicted phases of these elements, in the same method. Most of those were relaxed by a learned potential and then loosely by DFT, which in a few left the potential's cell as it was.", "In our tests the cohesive energies of 22 transition metals missed by 0.4 eV per atom on average, and a compound carries its elements' errors in proportion.", "The states at the Fermi level are averaged over about 0.1 eV.", "A label such as Pt1 counts that element's sites, in the structure's order.", "The formation energy is relative to hcp Sc (ferromagnetic in r²SCAN, unlike the real metal; the moments lower that metal by about 40 meV per Sc atom), ferromagnetic bcc Fe and fcc Pt.", "Our list of phases has no other structure of this formula, so none was compared.", "r²SCAN puts the magnetic metals Cr, Fe and Co too low in energy beside many of their compounds, so one that has been made can seem unstable, most of all where that element is among its competing phases. In our tests, the formation energies of CoSb, Co₂P, Zr₂Co, HfCo₂, FeGe, FeSi and Cr₃Si lay about 0.1 to 0.2 eV per atom above measured ones, but those of Pt's alloys with Cr or Fe (CrPt₃, FePt, FePt₃ and Fe₃Pt) lay about as far below.", "r²SCAN can give a metal moments that are too large, or that the real one lacks, and can choose the wrong order."], "structure": {"cell": {"a": 3.938, "c": 7.858}, "sites": [["Sc", "1a", 0, 0, 0], ["Fe", "1b", 0, 0, 0.5], ["Pt", "1c", 0.5, 0.5, 0], ["Pt", "1d", 0.5, 0.5, 0.5], ["Pt", "4i", 0, 0.5, 0.2577]], "relaxed_in": "r²SCAN", "before_relaxation": {"source": "a calculated one from the Alexandria database", "space_group": "P4/mmm", "cell": {"a": 3.967, "c": 7.919}, "sites": [["Sc", "1a", 0, 0, 0], ["Fe", "1b", 0, 0, 0.5], ["Pt", "1c", 0.5, 0.5, 0], ["Pt", "1d", 0.5, 0.5, 0.5], ["Pt", "4i", 0, 0.5, 0.258]]}}, "values": {"formation_energy_eV_per_atom": -0.703, "energy_above_hull_meV_per_atom": 5, "cohesive_energy_eV_per_atom": 6.05, "band_gap_eV": 0.0, "states_at_fermi_level_per_eV_per_atom": 0.63, "unenhanced_sommerfeld_coefficient_mJ_per_K2_per_mol_of_atoms": 1.48, "density_g_per_cm3": 17.33, "volume_Å3_per_atom": 15.23, "magnetic_order": "ferromagnetic", "kind_of_order_is_decided_in_this_method": true, "net_moment_μB_per_formula_unit": 5.18, "formation_energy_with_spin_orbit_eV_per_atom": -0.677, "band_gap_with_spin_orbit_eV": 0.0, "states_at_fermi_level_with_spin_orbit_per_eV_per_atom": 0.65, "dimensions_of_bonding": 3, "is_polar": false, "nearest_neighbours_Å": {"Fe–Pt": 2.74, "Pt–Pt": 2.74, "Sc–Pt": 2.78}, "neighbours": {"Sc": "12 Pt (4 at 2.78 and 8 at 2.82 Å) [cuboctahedron]", "Fe": "12 Pt (8 at 2.74 and 4 at 2.78 Å) [cuboctahedron]", "Pt1": "4 Sc at 2.78 Å and 8 Pt at 2.82 Å [cuboctahedron]", "Pt2": "8 Pt at 2.74 Å and 4 Fe at 2.78 Å [cuboctahedron]", "Pt3": "2 Fe at 2.74 Å, 8 Pt (2 at 2.74, 4 at 2.78 and 2 at 2.82 Å) and 2 Sc at 2.82 Å [cuboctahedron]"}, "shortest_distances_of_other_pairs_Å": {"Sc–Fe": 3.93, "Sc–Sc": 3.94, "Fe–Fe": 3.94}, "lowest_mixture_of_other_formulas": [{"formula": "FePt3", "space_group": "Pm-3m", "share_of_atoms": 0.5, "formation_energy_eV_per_atom": -0.297, "structure_is_from": "the Materials Project"}, {"formula": "ScPt3", "space_group": "Pm-3m", "share_of_atoms": 0.5, "formation_energy_eV_per_atom": -1.119, "structure_is_from": "the Materials Project"}], "energy_above_that_mixture_meV_per_atom": 5}, "run_times": {"relaxation_and_ground_state": ["The learned potential PET-OMat, first guess at the structure, which DFT may not use (8 atoms): 9 s on 4 vCPUs (AMD EPYC).", "Our DFT code, r²SCAN single point, 11 runs: from 11 s (8 atoms, 64 k-points, spin-polarised) to 37 s (8 atoms, 800 k-points, spin-polarised) on 4 vCPUs (AMD EPYC), summing to 3.8 min.", "Our DFT code, r²SCAN single point, 6 runs (spin-polarised): from 11 s (16 atoms, 200 k-points, light settings) to 29 s (16 atoms, 400 k-points) on 16 vCPUs (AMD EPYC), summing to 1.9 min.", "Our DFT code, r²SCAN relaxation, 3 runs (spin-polarised, 4 steps): from 11 s (8 atoms, 294 k-points) to 24 s (16 atoms, 160 k-points) on 16 vCPUs (AMD EPYC), summing to 53 s.", "Our DFT code, r²SCAN relaxation (16 atoms, 150 k-points, spin-polarised, 4 steps): 8.2 min on 16 vCPUs (AMD EPYC).", "Our DFT code, r²SCAN single point, 2 runs (16 atoms, 392 k-points, spin-polarised): 2.6 to 4.5 min each on 16 vCPUs (AMD EPYC).", "Our DFT code, r²SCAN single point with band energies (8 atoms, 800 k-points, bands at 186 k-points, spin-polarised): 17 s on 16 vCPUs (AMD EPYC).", "Our DFT code, r²SCAN single point with density of states (8 atoms, 144 k-points, 1,152-point k-mesh for the density of states, spin-polarised): 12 s on 16 vCPUs (AMD EPYC).", "Our DFT code, r²SCAN+SOC single point with density of states (8 atoms, 144 k-points, 1,152-point k-mesh for the density of states): 16 s on 16 vCPUs (AMD EPYC).", "Together these used 5.3 vCPU-hours."]}}